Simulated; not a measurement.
{"formula": "Er", "space_group": "P6_3/mmc", "property": "the elastic constants, and the bulk, shear and Young's moduli", "method": {"name": "small strains, starting from the crystal as relaxed in revPBE", "program": "our DFT code", "run_in": "revPBE", "as_run": ["Our DFT code strained the relaxed crystal, in revPBE."], "in_general": "The cell is strained slightly along each independent direction, its atoms are relaxed, and the elastic constants are read from the stresses, in the ground state's own method and magnetic order. The moduli are Hill's means for a dense polycrystal at 0 K. They say how a perfect crystal gives at first, and nothing of when it yields or breaks. Our DFT code, VASP or ABINIT gives the forces and stresses, and our own scripts fit the constants to them. Outside our DFT code they also relax the atoms, and they correct VASP's stress for its cutoff.", "caveats": ["Our PAW files hold the 4f electrons of Er in the core, as those of a trivalent ion, so its 4f moments and levels are left out unless a method treats that shell by name."]}, "notes": ["Our DFT code strained the relaxed crystal, in revPBE."], "structure": {"cell": {"a": 3.619, "c": 5.62}, "sites": [["Er", "2c", "1/3", "2/3", 0.25]], "relaxed_in": "revPBE", "starting_structure": "a measured one from the Crystallography Open Database"}, "values": {"bulk_modulus_in_GPa": 42, "shear_modulus_in_GPa": 29, "Young's_modulus_in_GPa": 70}, "notes_on_the_results": {"notes": ["Elastic constants in GPa (atoms relaxed under strains of about 2%, x along a and y in the plane of a and b): C₁₁ = 81.3, C₁₂ = 25.3, C₁₃ = 20.3, C₃₃ = 84.6, C₄₄ = 27.8.", "A polycrystal, by Hill's mean: bulk modulus 42.1 GPa, shear modulus 28.7 GPa, Young's modulus 70.2 GPa, Poisson's ratio 0.22."]}, "run_times": {"this_calculation": ["Our DFT code, revPBE relaxation in a fixed cell for the elastic constants, 2 runs (2 atoms, 7,935 k-points, 1 step): 3 s each on 4 vCPUs (AMD EPYC).", "Our DFT code, revPBE relaxation in a fixed cell for the elastic constants, 2 runs (2 atoms, 7,935 k-points, 3 steps): 14 to 23 s each on 16 vCPUs (AMD EPYC).", "Together these used 10 vCPU-minutes."]}}